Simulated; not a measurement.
{"formula": "Rb2S2", "space_group": "P-62m", "property": "point defect", "of": {"defect": "N on S's site", "site": ["S", "2e", 0, 0, 0.3228]}, "method": {"name": "r²SCAN+rVV10 supercell at one k-point, searched from several starting structures in PBEsol, corrected for its size, and set against HSE06's band edges", "program": "VASP 6.6.1, with our DFT code for the band edges and the permittivity, and pydefect 0.10.1 for the correction", "known_error": "Twenty-four acceptors' levels were 0.26 eV from measured ones on average, and mostly too deep; formation energies were 0.5 eV off for Schottky and Frenkel pairs, nearly all in halides, and a like calculation of neutral oxygen vacancies was 0.8 eV off."}, "notes": ["Charges from +1 to −1 were calculated, in a supercell of 48 atoms whose images lie 10.7 Å apart. There, at one mean-value k-point, away from Γ, VASP relaxed twelve defect structures with PBEsol, and then, with r²SCAN+rVV10, the best at each charge that the defect held. A relaxation stops, often at its first step in the second functional, once it is predicted to gain under 4 meV more in the first or 8 meV in the second, and that gain is counted. One that runs out of steps may have up to 50 meV left. The size correction (after Kumagai and Oba) uses a static permittivity of 4.7 to 6.4 by axis. Of two sites it is on the one that is lowest at a charge of −1, by 0.06 eV in PBEsol. Its other charges were started only there, and on another site its levels may differ.", "N₂ is taken as no richer than at 1000 K and 1 bar, and all else is at 0 K.", "Each charge's spin was chosen at a k-point that splits degenerate levels, and in PBEsol unless another came close there, so a higher one may be the true one. Only the nearest neighbours are listed, so longer bonds may be left out. HSE06 often makes so wide a gap too narrow, by a few tenths of an eV or, in the widest, by over 2 eV, so levels may lie further from one edge or both than is given, and one just inside the true gap may be missed. The edges' error also passes into the formation energies of charged states, and of those with a shallow or localised carrier.", "The remaining notes are on the crystal's structure and ground state.", "The gap in r²SCAN+rVV10 is typically 20 to 30% too narrow, by our tests."], "caution": "Some of these results are doubtful; see the notes after them.", "values": {"host_band_gap_eV": 2.67, "stable_charges": [1, 0], "transition_levels": [{"charges": "+1/0", "above_valence_band_eV": 1.16, "below_conduction_band_eV": 1.52}], "formation_energy_with_fermi_level_at_valence_band_top_eV": {"+1": 2.18, "0": 3.34, "-1": 6.03}, "formation_energy_with_fermi_level_in_mid_gap_eV": 3.34, "growth_for_these_energies": {"favours_the_defect": "most", "chemical_potentials_from_elements_at_0_K_eV": {"N": -1.03, "S": -0.73}, "in_equilibrium_with": ["N₂ gas at 1000 K and 1 bar", "solid Rb₂S from the Materials Project"]}, "unpaired_electrons": {"+1": 2, "0": 1}}, "structure": {"cell": {"a": 8.855, "c": 5.981}, "sites": [["Rb", "3f", 0.3054, 0, 0], ["Rb", "3g", 0.6408, 0, 0.5], ["S", "2e", 0, 0, 0.3228], ["S", "4h", "1/3", "2/3", 0.1786]], "relaxed_in": "r²SCAN+rVV10", "starting_structure": "a calculated one from the Materials Project"}, "ground_state": {"method": "r²SCAN+rVV10", "program": "our DFT code", "energy_above_hull_meV_per_atom": 0, "magnetic_order": "none"}, "notes_on_the_results": {"notes": ["Aligned by the mean electrostatic potential, HSE06's valence-band top lies 0.43 eV below r²SCAN+rVV10's, and its conduction-band bottom 0.40 eV above r²SCAN+rVV10's, whose gap is 1.85 eV with the supercell's settings. Unless it is said below, a deep level stays put while those edges move, so its depth changes by that edge's shift.", "No negative state was found to be stable in the gap (though the crossing (0/−1) lies only 0.01 eV inside the conduction band).", "At a charge of 0, with one unpaired electron and 77% of the atoms' spin on one N, it has 1 S at 1.67 Å, where S had 1 S at 2.12 Å, and lies 0.6 Å off the site, and one S atom has moved 0.8 Å towards the defect's site. At a charge of +1, with two unpaired electrons and 69% of the atoms' spin on one N, it has 1 S at 1.58 Å, where S had 1 S at 2.12 Å.", "Not every starting structure settled in the search for a distortion that traps a hole at a charge of −1, so a lower state at a charge of 0 may have been missed.", "These further numbers aren't settled. At a charge of 0 the search for a trapped hole found one that is bound by 2.47 eV, but its level reached the gap's other edge, where this method can't follow it.", "Another form of this crystal is 1 meV per atom lower, so this one may be unstable to a distortion that this supercell can't hold."]}, "run_times": {"this_property": ["Our DFT code, r²SCAN single point, 2 runs (12 atoms): 10 s (36 k-points) and 16 s (175 k-points) on 4 vCPUs (AMD EPYC).", "Our DFT code, r²SCAN single point with band energies (12 atoms, 36 k-points, bands at 45 k-points): 9 s on 16 vCPUs (AMD EPYC).", "Our DFT code, r²SCAN single point with band energies, 2 runs (12 atoms, 36 k-points): 13 s (bands at 13 k-points) and 15 s (bands at 11 k-points) on 4 vCPUs (AMD EPYC).", "Our DFT code, HSE06 single point (12 atoms, 36 k-points): 38 s on 16 vCPUs (AMD EPYC).", "Our DFT code, r²SCAN single point with band energies (12 atoms, 80 k-points, bands at 4 k-points): 12 s on 4 vCPUs (AMD EPYC).", "Our DFT code, r²SCAN DFPT Γ-point phonons, permittivity and Born charges with their ground state (12 atoms, 45 k-points, further k-points of its own for the field's response): 40 s on 16 vCPUs (AMD EPYC).", "pydefect, finite-size charge corrections, 16 runs: 2 to 4 s each on 4 vCPUs, summing to 44 s.", "Its runs, timed or not, include those on the perfect crystal, and any on an element, but not those behind its hull of competing phases."]}}